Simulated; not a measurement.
{"formula": "Y2Ni3Al9", "space_group": "Cmcm", "property": "electric field gradients and quadrupole couplings", "method": {"name": "r²SCAN", "program": "our DFT code", "known_error": "In our tests on 74 crystals, 83 quadrupole couplings of various elements lay typically 10% from the measured ones, and within 25% four times in five, though small ones can be far off."}, "notes": ["The gradients are for atoms at rest. Vzz is the tensor's principal value of largest size. A coupling is the size of eQVzz/h, for the isotope's tabulated quadrupole moment Q (Stone, IAEA, INDC(NDS)-0833, 2021). A site's number counts its element's sites in the structure's order."], "caution": "Some of these results are doubtful; see the notes after them.", "structure": {"cell": {"a": 12.754, "b": 7.467, "c": 9.229}, "sites": [["Y", "8g", 0.16, 0.1689, 0.25], ["Ni", "4a", 0, 0, 0], ["Ni", "8e", 0.329, 0, 0], ["Al", "4c", 0, 0.8726, 0.25], ["Al", "8f", 0, 0.3322, 0.0429], ["Al", "8g", 0.1061, 0.5546, 0.25], ["Al", "16h", 0.1684, 0.1665, 0.5708]], "relaxed_in": "r²SCAN", "starting_structure": "a guess, made by putting other elements into another crystal's structure, and relaxing or resizing it with learned potentials"}, "values": {"sites": {"Y": {"Vzz_1e21_V_per_m2": -1.34, "asymmetry": 0.75}, "Ni1": {"Vzz_1e21_V_per_m2": -1.78, "asymmetry": 0.56, "isotope": "61Ni", "quadrupole_coupling_size_MHz": 6.96, "highest_NQR_line_MHz": 3.66}, "Ni2": {"Vzz_1e21_V_per_m2": 0.89, "asymmetry": 0.37, "isotope": "61Ni", "quadrupole_coupling_size_MHz": 3.5, "highest_NQR_line_MHz": 1.79}, "Al1": {"Vzz_1e21_V_per_m2": 1.04, "asymmetry": 0.9, "Vzz_axis": "along a", "isotope": "27Al", "quadrupole_coupling_size_MHz": 3.7, "highest_NQR_line_MHz": 0.995}, "Al2": {"Vzz_1e21_V_per_m2": 3.23, "asymmetry": 0.01, "Vzz_axis": "at 73° to its shortest bond (to Ni)", "isotope": "27Al", "quadrupole_coupling_size_MHz": 11.5, "highest_NQR_line_MHz": 3.44}, "Al3": {"Vzz_1e21_V_per_m2": 1.07, "asymmetry": 0.95, "Vzz_axis": "at 87° to its shortest bond (to Ni)", "isotope": "27Al", "quadrupole_coupling_size_MHz": 3.79, "highest_NQR_line_MHz": 1.01}, "Al4": {"Vzz_1e21_V_per_m2": 1.24, "asymmetry": 0.15, "Vzz_axis": "at 68° to its shortest bond (to Ni)", "isotope": "27Al", "quadrupole_coupling_size_MHz": 4.39, "highest_NQR_line_MHz": 1.31}}}, "ground_state": {"method": "r²SCAN", "program": "our DFT code", "energy_above_hull_meV_per_atom": 13, "magnetic_order": "none"}, "notes_on_the_results": {"notes": ["By Löwdin's projections, Al2's p orbital along the axis of Vzz holds 0.63 electrons, and the two across it 0.82 each on average; Al3's p orbital along the axis of Vzz holds 0.68 electrons, and the two across it 0.76 each on average; Al4's p orbital along the axis of Vzz holds 0.72 electrons, and the two across it 0.80 each on average. These counts move charge from anions to cations, so they compare only between sites with like neighbours, and to about 0.03 electron. In our tests an imbalance of under 0.2 electron followed the gradient poorly.", "The gradient at Ni1 and Ni2 is less sure than the known error says. In our repeats of gradients over 0.3 × 10²¹ V/m² that passed our other checks, our DFT code's and VASP's sizes differed by over a quarter at 17 of 48 sites of Ni and 12 of 44 of Ir, against 4% of all others.", "At Y, Ni1 and Ni2, a coarser mesh of k-points may change the gradient by up to a quarter, or by 0.04 × 10²¹ V/m² where it is small.", "Where the asymmetry is near 1, Vzz's sign and axis say little."]}, "run_times": {"this_property": ["Our DFT code, r²SCAN single point with electric field gradients, 2 runs (28 atoms): 12 s (144 k-points) and 18 s (240 k-points) on 16 vCPUs (AMD EPYC).", "Our DFT code, r²SCAN single point (28 atoms, 192 k-points): 24 s on 16 vCPUs (AMD EPYC).", "Together these used 14 vCPU-minutes."]}}